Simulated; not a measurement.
{"formula": "CsAg2I3", "space_group": "Pnma", "property": "band gap under pressure", "method": {"name": "r²SCAN+rVV10, from cells of slightly less and more volume with the shape and atoms relaxed, at 0 K", "program": "dft", "known_error": "In our tests of r²SCAN on nine mostly stiff crystals without moments, the gap's dE/d ln V was on average 1.0 eV from the measured one and its dE/dP 7 meV per GPa, though a soft crystal's error per GPa can be many times that."}, "notes": ["The slopes leave out spin–orbit coupling, which can change them.", "The remaining notes are on the crystal's structure and ground state.", "r²SCAN+rVV10 puts Cu's and Ag's filled d levels too high, so such a compound's gap is typically 1 to 2 eV too narrow, and can close.", "With spin–orbit coupling a gap in r²SCAN+rVV10 is usually too narrow, so it needn't be nearer the real one than the gap without."], "caution": "Some of these results are doubtful; see the notes after them.", "values": {"gap_slope_with_pressure_meV_per_GPa": -47.9, "gap_slope_with_log_volume_eV": 0.65, "least_direct_gap_slope_with_log_volume_eV": 0.65, "hydrostatic_bulk_modulus_GPa": 13.5}, "structure": {"cell": {"a": 13.632, "b": 5.891, "c": 11.509}, "sites": [["Cs", "4c", 0.1859, 0.25, 0.0364], ["Ag", "8d", 0.0072, 0.0012, 0.3302], ["I", "4c", 0.1185, 0.25, 0.5123], ["I", "4c", 0.3314, 0.25, 0.745], ["I", "4c", 0.4038, 0.25, 0.3379]], "relaxed_in": "r²SCAN+rVV10", "starting_structure": "a measured one from the Crystallography Open Database"}, "ground_state": {"method": "r²SCAN+rVV10", "program": "dft", "energy_above_hull_meV_per_atom": 0, "band_gap_eV": 2.75, "band_gap_with_spin_orbit_eV": 2.5, "magnetic_order": "none"}, "notes_on_the_results": {"notes": ["With 2% less and more volume (steps of 0.02 in ln V), and the shape and atoms relaxed, the pressure changes by +0.29 and −0.25 GPa, which is a bulk modulus of 13.5 GPa. Each 1% of volume changes a by 0.64%, b by 0.04% and c by 0.32%.", "The r²SCAN+rVV10 gap changes by −13 meV when squeezed and by +13 meV when stretched, so dE/d ln V is 0.65 eV and dE/dP is −47.9 meV per GPa.", "The gap stays direct, so the least direct gap has nearly the same slope.", "A slope of under 1 eV in the volume is within the method's error, so even its sign is unsure.", "The remaining notes are on the crystal's structure and ground state.", "The crystal's relaxation moved far from the starting structure.", "The ground state's band edges weren't searched for again with spin–orbit coupling, so its gap with that may be too wide."]}, "run_times": {"this_property": ["r²SCAN+rVV10 relaxation in a fixed cell, 6 runs (24 atoms, 48 k-points): from 18 s (1 step) to 2.1 min (5 steps) on 16 vCPUs, summing to 5.9 min.", "r²SCAN+rVV10 single point with band energies, 3 runs (24 atoms, 12 k-points): from 19 s (bands at 19 k-points) to 26 s (bands at 15 k-points) on 16 vCPUs (Intel Xeon), summing to 71 s.", "Together these used 1.9 vCPU-hours."]}}